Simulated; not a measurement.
{"formula": "FePt5", "space_group": "Amm2", "property": "Bader charges", "method": {"name": "r²SCAN, with Bader's analysis of the density", "program": "our DFT code", "known_error": "In our tests on over 100 crystals, our DFT code's and VASP's mean charges of an element differed by 0.01 e in the median, and by about 0.3 e at most, in perchlorates, where our DFT code's match a calculation with all the electrons."}, "notes": ["Sites are numbered by element in the order of the structure's list, and are given only where an element's atoms differ by 0.05 e or more.", "A Bader charge is not an oxidation state: in a salt it's usually smaller, and in an alloy it also counts how the atoms share the space.", "Our own script averages the atoms' charges, and gives any maximum of the density on a bond between two like atoms of a non-metal or metalloid to those atoms.", "Electrons between the atoms, as in an electride, count as an atom's unless the density has a maximum there.", "The values leave out spin–orbit coupling.", "The remaining notes are on the crystal's structure and ground state.", "r²SCAN puts the magnetic metals Cr, Fe and Co too low in energy beside many of their compounds, so one that has been made can seem unstable, most of all where that element is among its competing phases.", "r²SCAN can give a metal moments that are too large, or that the real one lacks, and can choose the wrong order."], "structure": {"cell": {"a": 4.589, "b": 2.755, "c": 14.221}, "sites": [["Fe", "2a", 0, 0, 0], ["Pt", "2a", 0, 0, 0.3384], ["Pt", "2a", 0, 0, 0.6581], ["Pt", "2b", 0.5, 0, 0.1129], ["Pt", "2b", 0.5, 0, 0.4475], ["Pt", "2b", 0.5, 0, 0.7799]], "relaxed_in": "r²SCAN", "starting_structure": "a calculated one from the Alexandria database"}, "values": {"mean_charges_e": {"Fe": 0.95, "Pt": -0.19}, "charges_of_unlike_sites_e": {"Pt1": -0.22, "Pt2": -0.23, "Pt3": -0.14, "Pt4": -0.32, "Pt5": -0.03}, "mean_basin_volumes_Å3": {"Fe": 9.9, "Pt": 16.0}}, "ground_state": {"method": "r²SCAN", "program": "our DFT code", "energy_above_hull_meV_per_atom": 91, "magnetic_order": "ferromagnetic"}, "notes_on_the_results": {"notes": ["The remaining notes are on the crystal's structure and ground state.", "The crystal lies 91 meV per atom above another structure of this formula, one from OQMD in space group Cmmm."]}, "run_times": {"this_property": ["Our DFT code, r²SCAN single point with Bader charges (6 atoms, 960 k-points, spin-polarised): 2.3 min on 4 vCPUs (Intel Xeon)."]}}